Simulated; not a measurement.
{"formula": "VNi3", "space_group": "I4/mmm", "property": "surface energy and work function", "of": {"face": "(1 0 1)", "terminations": ["Ni, with Ni at 0.78 Å and V at 1.57 Å beneath it as cut", "Ni, with V at 0.78 Å beneath it as cut"]}, "method": {"name": "r²SCAN on a slab", "program": "dft", "known_error": "In our r²SCAN tests, work functions were 0.2 eV too low on average and up to 0.7 (37 faces of 16 crystals), and five elements' mean surface energies within 21% of measurement; compounds' are untested."}, "notes": ["The slab has no spin, so any moment that Ni would take up at the face is left out.", "The surface stress is rough: in our test on one face of a metal, it went from 0.8 to 1.9 N/m with the mesh and the thickness.", "The cut breaks 43.3 Ni–Ni (2.47 to 2.49 Å) and 28.9 V–Ni (2.47 to 2.49 Å) bonds per nm², for the two new faces together.", "The slab's two sides differ, so its energy and stress are their means, and any pair of numbers is in the order of the terminations.", "The slab is bare and stoichiometric. A learned potential (PET-OMat) chose its cut and starting positions, from which r²SCAN relaxed it, with its middle held. A reconstruction may have been missed, and no other thickness was tried."], "values": {"mean_surface_energy_J_per_m2": 3.18, "work_function_eV": [4.57, 4.64], "mean_tensile_surface_stress_averaged_over_directions_N_per_m": 2.8, "outer_atoms_move_out_from_slab_middle_A": [{"Ni": -0.08}, {"Ni": -0.09}]}, "structure": {"cell": {"a": 3.49, "c": 7.131}, "sites": [["V", "2a", 0, 0, 0], ["Ni", "2b", 0, 0, 0.5], ["Ni", "4d", 0, 0.5, 0.25]], "relaxed_in": "r²SCAN", "starting_structure": "a measured one from the Crystallography Open Database", "slab": {"atoms": 20, "thickness_A": 15.7, "surface_cell": {"a": 3.49, "b": 4.34, "gamma": 113.7}}}, "ground_state": {"method": "r²SCAN", "program": "dft", "energy_above_hull_meV_per_atom": 0, "magnetic_order": "none"}, "notes_on_the_results": {"notes": ["Another cut of this face gives 3.15 J/m²."]}, "run_times": {"this_property": ["The learned potential PET-OMat, first guess at the structure, which DFT may not use (4 atoms): 12 s on 4 vCPUs (AMD EPYC).", "The learned potential PET-OMat, screening and relaxations of candidate slabs, 3 runs (at most 112 atoms): from 23 s (1 face) to 82 s (13 faces) on 16 vCPUs (AMD EPYC), summing to 2.3 min.", "r²SCAN relaxation in a fixed cell, 4 runs (cell with vacuum, 4 steps): from 37 s (16 atoms, 121 k-points) to 7.1 min (40 atoms, 55 k-points) on 16 vCPUs, summing to 11 min.", "r²SCAN single point, 3 runs (cell with vacuum): from 50 s (20 atoms, 256 k-points) to 88 s (40 atoms, 112 k-points) on 16 vCPUs (AMD EPYC), summing to 3.7 min.", "r²SCAN single point, 5 runs: from 39 s (4 atoms, 4,864 k-points) to 3.0 min (16 atoms, 256 k-points, cell with vacuum) on 4 vCPUs, summing to 11 min.", "Together these used 5.1 vCPU-hours.", "These runs were for 4 cuts of its faces together."]}}